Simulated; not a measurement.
{"series": "Mn through sheets with a six-atom hole (one ring) whose 6 rim atoms each carry one H", "what_changes": "the sheet", "about": "These values are gathered from the members' own records, and the series may have further members that aren't given here. A pair of members is compared in the methods that have both. The methods disagree on it if two put it in opposite orders, each by more than any stated margin, and it's otherwise too close to tell if one is within that margin. Signs are counted likewise. A percentage is null where the mean size is within the margin. Agreement between methods doesn't show that they're right.", "quantities": [{"quantity": "the barrier for one neutral atom to pass through, from where it lands on the upper face (0 where it falls into the opening; a low one can hide a deep trap, as it leaves out the energy to get away), in eV", "methods_and_checks": ["Plane-wave PAW DFT in our DFT code, on a neutral, free-standing sheet. r²SCAN+rVV10 (in TaS₂ and NbS₂, rev-vdW-DF2) relaxed the minima and paths, which the learned potential PET-MAD-S 1.6 proposed, and the other functionals are single points at its structures. The barriers are unchecked, as we found no measured one for a metal's passage through a known opening. Against related measurements, mostly on supported sheets or bulk crystals, r²SCAN+rVV10 missed two of our marks. Taking a top under the free atom's energy plus 0.3 eV as passable, it gave 4 of 5 reported outcomes (3 of them inferred with DFT's help), but not the only one that was blocked, Au at bilayer silica. For K on graphene it gave a binding 46% (0.46 eV) stronger, and a height just over 7% lower, than those on graphite, against marks of 25% and 7%. It met our marks on 6 bond lengths in graphene's holes (1.2% off on average; 4 are EXAFS fits of N-doped carbon powders) and on adatoms' sites and magnetism (5 of 6 right, but not Co's site). The search can miss a lower path or minimum. A second one, with other random starts and twice the effort, moved 5 of 58 random cases' barriers by over 0.1 eV: one down by 0.4 eV (53%), and four up by 8 to 14%. Another learned potential led DFT to a barrier over 0.1 eV lower in 2 of 27 (by 4 to 5%), and to such a deeper minimum in 1 of 28 (by 7% of its binding). Cells about twice as large moved 10 barriers by 0.05 eV on average (1.5% of their mean, but 45% of the smallest), and their binding energies by up to 7%, though the cases that depend most on the k-mesh weren't among them. In 4 cases VASP, on the same structures, differed by up to 0.02 eV in the barrier (at most 8%) and up to 0.13 eV in the binding energy (29% of that one)."], "members": [{"member": "graphene", "note": "The highest hop stays outside the sheet, on one face, so the crossing itself is easier than the barrier.", "r²SCAN+rVV10": 1.52, "HSE06+rVV10": 1.69, "rev-vdW-DF2": 1.39, "RPBE": 1.41}, {"member": "monolayer h-BN", "r²SCAN+rVV10": 1.28, "HSE06+rVV10": 1.87, "rev-vdW-DF2": 1.23, "RPBE": 1.31}], "agreement": {"margin": 0.1, "all methods": {"on_each_member's_sign": {"agree": 2, "disagree": 0}, "on_each_pair's_order": {"agree": 0, "disagree": 1}}, "HSE06+rVV10 against r²SCAN+rVV10": {"on_each_member's_sign": {"agree": 2, "disagree": 0}, "on_each_pair's_order": {"agree": 0, "disagree": 1}, "mean_difference": 0.38, "mean_absolute_difference_as_percent_of_the_mean_size": 27.1, "mean_absolute_difference_in_changes_between_members_as_percent_of_their_mean_size": 175.0}, "rev-vdW-DF2 against r²SCAN+rVV10": {"on_each_member's_sign": {"agree": 2, "disagree": 0}, "on_each_pair's_order": {"agree": 1, "disagree": 0}, "mean_difference": -0.09, "mean_absolute_difference_as_percent_of_the_mean_size": 6.4, "mean_absolute_difference_in_changes_between_members_as_percent_of_their_mean_size": 33.3}, "RPBE against r²SCAN+rVV10": {"on_each_member's_sign": {"agree": 2, "disagree": 0}, "on_each_pair's_order": {"agree": 0, "disagree": 0, "too_close_to_tell": 1}, "mean_difference": -0.04, "mean_absolute_difference_as_percent_of_the_mean_size": 5.0, "mean_absolute_difference_in_changes_between_members_as_percent_of_their_mean_size": 58.3}}}, {"quantity": "the atom's binding energy in the deepest minimum that was found at the opening with the sheet's atoms in their places, from the free atom (positive where it binds), in eV", "methods_and_checks": ["Plane-wave PAW DFT in our DFT code, on a neutral, free-standing sheet. r²SCAN+rVV10 (in TaS₂ and NbS₂, rev-vdW-DF2) relaxed the minima and paths, which the learned potential PET-MAD-S 1.6 proposed, and the other functionals are single points at its structures. The barriers are unchecked, as we found no measured one for a metal's passage through a known opening. Against related measurements, mostly on supported sheets or bulk crystals, r²SCAN+rVV10 missed two of our marks. Taking a top under the free atom's energy plus 0.3 eV as passable, it gave 4 of 5 reported outcomes (3 of them inferred with DFT's help), but not the only one that was blocked, Au at bilayer silica. For K on graphene it gave a binding 46% (0.46 eV) stronger, and a height just over 7% lower, than those on graphite, against marks of 25% and 7%. It met our marks on 6 bond lengths in graphene's holes (1.2% off on average; 4 are EXAFS fits of N-doped carbon powders) and on adatoms' sites and magnetism (5 of 6 right, but not Co's site). The search can miss a lower path or minimum. A second one, with other random starts and twice the effort, moved 5 of 58 random cases' barriers by over 0.1 eV: one down by 0.4 eV (53%), and four up by 8 to 14%. Another learned potential led DFT to a barrier over 0.1 eV lower in 2 of 27 (by 4 to 5%), and to such a deeper minimum in 1 of 28 (by 7% of its binding). Cells about twice as large moved 10 barriers by 0.05 eV on average (1.5% of their mean, but 45% of the smallest), and their binding energies by up to 7%, though the cases that depend most on the k-mesh weren't among them. In 4 cases VASP, on the same structures, differed by up to 0.02 eV in the barrier (at most 8%) and up to 0.13 eV in the binding energy (29% of that one)."], "members": [{"member": "graphene", "r²SCAN+rVV10": 0.77, "HSE06+rVV10": 0.38, "rev-vdW-DF2": 0.62, "RPBE": 0.23}, {"member": "monolayer h-BN", "r²SCAN+rVV10": 0.19, "HSE06+rVV10": 0.19, "rev-vdW-DF2": 0.15, "RPBE": -0.09}], "agreement": {"margin": 0.1, "all methods": {"on_each_member's_sign": {"agree": 1, "disagree": 0, "too_close_to_tell": 1}, "on_each_pair's_order": {"agree": 1, "disagree": 0}}, "HSE06+rVV10 against r²SCAN+rVV10": {"on_each_member's_sign": {"agree": 2, "disagree": 0}, "on_each_pair's_order": {"agree": 1, "disagree": 0}, "mean_difference": -0.195, "mean_absolute_difference_as_percent_of_the_mean_size": 40.6, "mean_absolute_difference_in_changes_between_members_as_percent_of_their_mean_size": 67.2}, "rev-vdW-DF2 against r²SCAN+rVV10": {"on_each_member's_sign": {"agree": 2, "disagree": 0}, "on_each_pair's_order": {"agree": 1, "disagree": 0}, "mean_difference": -0.095, "mean_absolute_difference_as_percent_of_the_mean_size": 19.8, "mean_absolute_difference_in_changes_between_members_as_percent_of_their_mean_size": 19.0}, "RPBE against r²SCAN+rVV10": {"on_each_member's_sign": {"agree": 1, "disagree": 0, "too_close_to_tell": 1}, "on_each_pair's_order": {"agree": 1, "disagree": 0}, "mean_difference": -0.41, "mean_absolute_difference_as_percent_of_the_mean_size": 85.4, "mean_absolute_difference_in_changes_between_members_as_percent_of_their_mean_size": 44.8}}}]}